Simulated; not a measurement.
{"film": "amorphous In–Ga–Zn oxide (In:Ga:Zn = 3:1:1)", "defect": "a doubly ionised oxygen vacancy", "series": "Oxygen vacancies in whole cells of amorphous In–Ga–Zn oxides, from film to film", "method": "Plane-wave PAW DFT in our DFT code, at the one k-point (¼, ¼, ¼) and at the film's own fixed lattice. r²SCAN found the structures, with the middle of a smooth cutoff at 330 eV in the searches and then at 540 eV. HSE06, DD-PBE0 and HISS are single points at those structures, at 510 eV. DD-PBE0 has 1/ε∞ = 0.26 of exact exchange, by the film's calculated ε∞, and HISS is a double range-separated hybrid. An even number of electrons was relaxed without spin, and then tested for a lower magnetic state in r²SCAN, but not in the hybrids. \"HSE06, relaxed\" has each structure converged again in HSE06. The search alone was at the k-point (½, ½, ½). A site is named by the metals about its O in the perfect film. A vacancy's site is the O's place that is left over when all O are matched to those by the least movement. The vacancy was relaxed at every O, and again with each near O halfway into it. Further starts came from a learned potential, which relaxed nine hard shakes at every O, and annealed the 16 lowest sites for 16 ps at up to 900 K. The neutral vacancy was relaxed at every O and about the lowest ionised forms, with metals drawn together, but had no anneal of its own, which may raise the level. A neutral form counts only if it keeps its electrons, though one that gives them to the conduction band may lie lower. A minimum or a hop wasn't kept if its atoms that move over 0.5 Å (16 or more, for a neutral form) form a chain across the cell, and so join their own images. A glass can relax for good when it's disturbed. So at low or limiting minima the defect was undone and the film relaxed, and any gain of over 0.05 eV was added back there, and at each minimum that is nearer to that film than to the first. That test can miss a gain, so a low site may still owe some of its depth to one. It can also find a gain that a form hadn't taken, which puts that form too high. A vacancy's O was put back in its own place and in other holes, 24 of them for the lowest sites. A minimum's chain across the cell was counted from the first film. But once the search had ended, up to two refused minima of charge +2 were tested further, if they lay over 0.05 eV under the lowest and had no chain as counted from a film that had relaxed for good. Each was kept if it stayed that low after more tests for a gain, and also after allowing for its change against plain vacancies in a cell four times as large. A gain that those tests found was also added back at any kept minimum that is nearer to its film than to every earlier one. The table's energies are r²SCAN single points at 540 eV on the search's structures. An O's lowest minimum may also be one that the search for hops came upon, and the low sites were searched hardest. The cell's lowest were relaxed again at 540 eV. A linear fit of ours, of the hybrids' energies to interatomic distances, then picked any further minima of charge +2 that a hybrid might put under the lowest, and up to three of those were converged too. One was passed over if it lay in another relaxed film, or if its own or a neighbour's undoing showed a gain in r²SCAN, or by that fit one of over half its depth in a hybrid. No value is the fit's. A formation energy has the Fermi level at the same method's conduction edge, with the atoms at rest, counts O from ½O₂ and H from ½H₂, and has Kumagai and Oba's correction for a charge's images, as the mean over the cell's converged structures at that charge. The level is the Fermi level at which the lowest forms that were found at the two charges tie, wherever they lie in the cell. It's counted from that edge, so one in the gap is negative. Lengths, charges and harmonic wavenumbers are r²SCAN's. In, Ga and Zn count as bonded to O within 2.65, 2.35 and 2.5 Å, and to H within 2.45, 2.2 and 2.25. A bond to O is broken or made if it passes that by 0.15 Å on both sides.", "film's_making": "The film is modelled by 8 cubic, periodic and stoichiometric cells of 168 atoms, with no surface and no hydrogen of their own. A learned potential cooled each from a melt, at 10 K/ps from 1,900 to 700 K, at no pressure. r²SCAN relaxed the cells to zero pressure, though a cube keeps a shear stress of about 1 GPa, and aged them: it put a vacancy (neutral, and +2) or a proton at each O, or a hydride beside each metal atom, relaxed, undid that and relaxed again, and kept any form that was over 0.04 eV lower with no O–O or metal–metal bond. A wider search can still find lower ones. A sputtered or ALD film isn't made so, and its structure may differ.", "known_errors": "In six cells of different compositions, r²SCAN's search for the ionised vacancy went on with more starts at every O, about 65% more hops and a longer anneal at 1,000 K, which lowered the lowest site in two, by 0.05 and 0.15 eV (2 and 10% of the long-range barrier). None of those cells was of lowered density. A minimum that is nearer to several relaxed films than to the first takes the greatest of their gains, which may be too much. At the search's own sites every method takes r²SCAN's gain, which the lowest has in about a third of the cells. Some of a site's depth in a hybrid may be a gain of the film's that r²SCAN lacks. The remaining tests were of defects at single sites in such films. Forms in five compositions were relaxed again in cells eight times as large, in r²SCAN at the lower cutoff and with no new search. Some bare vacancies then gave their electrons to the band, and fell by 0.4 to 1.5 eV (30% of r²SCAN's gap or more), so the small cell can hold forms that a film wouldn't. They were all three neutral ones whose filled level lay within 0.3 eV of the conduction edge, three of 13 from there to 0.7, and seven of nine at +1 within 0.6, but none of 13 deeper forms. With electrons kept at the defect, 39 levels moved by 0.05 eV (root mean square; 4% of that gap), and 81 formation energies by 0.06, but 20 others, in which more than five atoms move over 0.5 Å, by 0.18 (15%). At the same structures, 16 r²SCAN levels differed in VASP by 0.04 eV, and 40 formation energies by 0.07 (root mean squares; 3 and 5% of the gap). From each method's conduction edge, 29 levels lay on average 0.57 eV higher in r²SCAN than in the RPA with G₀W₀'s edge, and 0.40 higher in HSE06 (19 and 14% of G₀W₀'s gap). DD-PBE0's and HISS's differed from the RPA's by 2 and 5% of it (root mean squares), though their gaps are 17% wider.", "lab_check": "We found no measured thermodynamic level or formation energy of this defect in an amorphous film, so those and their trends with composition are unchecked. In crystalline ZnO, each method makes the vacancy deep, with no stable +1 charge, as is observed. Its filled level's depth there was 32% (1.0 eV) less than its absorption peak's energy in HSE06, which misses our bar of 0.8 eV, and 9 to 11% less in DD-PBE0 and HISS. With no bar set, 53 neutral vacancies' filled levels in amorphous InGaZnO₄ were compared with the mean optical depths of states in two sorts of transistor, which were put down to vacancies only by comparison with DFT. On average HSE06's were 17 and 31% too shallow, DD-PBE0's 36 and 13% too deep, and HISS's within 15%. HSE06's gap of amorphous InGaZnO₄ is 21% under measured ones, and DD-PBE0's and HISS's are 8 to 9% over.", "cell": {"name": "cell 4", "atoms": "In42 Ga14 Zn14 O98", "side_Å": 13.01, "film's_density_g/cm³": 6.27, "defects_per_cm³": "5e+20"}, "table_in_r²SCAN": {"columns": "the O that was taken out and its metals; after a plain relaxation, the O whose place is vacant, the furthest move of an atom in Å and the energy; and the energy of the lowest minimum that was found with the first O's place vacant. Energies are in eV, over the table's lowest.", "rows": ["70 In3Zn 70 1.5 1.17 0.99", "71 In2GaZn 159 2.6 0.60 none", "72 InGaZn2 72 0.9 1.77 1.76", "73 In2Ga 73 1.5 1.79 1.79", "74 In3 74 0.9 0.66 0.44", "75 In2Ga 75 1.1 0.54 0.54", "76 In2Ga 84 1.7 1.25 none", "77 Ga2Zn 77 1.3 1.90 1.90", "78 InGaZn 78 0.9 2.48 2.07", "79 In2Ga2 79 0.7 1.14 0.91", "80 In4 80 0.7 2.03 1.47", "81 In2Zn2 81 0.9 1.05 0.60", "82 In3 82 0.8 1.24 0.99", "83 In2Zn 83 1.1 1.46 1.46", "84 In3Ga 84 0.8 1.91 1.25", "85 In3Zn 85 1.3 0.98 0.84", "86 InGa2Zn 86 0.8 1.04 0.56", "87 In3Zn 87 0.8 1.65 1.45", "88 In2Ga 118 2.1 1.14 1.73", "89 In2Zn 89 1.5 1.32 0.94", "90 In2GaZn 90 0.7 1.11 1.09", "91 In2Ga2 159 2.6 0.60 1.63", "92 In2Zn2 92 0.5 1.94 1.82", "93 In3Ga 93 0.8 1.65 1.65", "94 Ga2Zn 94 1.2 0.60 0.24", "95 In3Zn 95 1.0 1.57 1.53", "96 In4 96 0.8 0.19 0.00", "97 In2Zn2 97 0.9 2.21 2.21", "98 InGa2 98 1.0 1.87 1.21", "99 In3Ga 99 1.4 1.25 1.25", "100 In2Ga 100 0.7 1.11 0.86", "101 In3 101 1.1 1.52 1.52", "102 In3Zn 102 0.8 1.40 1.40", "103 InGaZn 103 0.7 3.14 3.14", "104 In2Ga 104 1.8 1.72 1.72", "105 In2Ga2 106 2.3 1.59 2.61", "106 In4 106 0.4 0.88 0.88", "107 In3 107 0.6 1.20 0.88", "108 In2Zn2 108 1.1 0.92 0.92", "109 In2Zn 109 1.2 1.37 1.37", "110 In3Ga 110 0.6 2.43 2.43", "111 In3Zn 111 0.9 1.85 1.85", "112 In2Ga 112 0.8 1.91 1.69", "113 In3Ga 113 0.6 2.14 1.71", "114 In2Zn 114 1.1 1.04 0.83", "115 In3Ga 159 2.6 0.60 2.19", "116 In2Ga2 116 1.0 2.19 2.19", "117 GaZn2 117 0.5 2.56 2.53", "118 In2Zn 118 0.6 1.15 1.13", "119 In4 119 0.8 2.23 2.23", "120 In3Ga 120 0.8 1.16 0.36", "121 In2Ga 121 0.8 1.42 1.42", "122 In2Ga 122 1.0 2.43 2.43", "123 In2Ga 123 0.7 2.15 2.15", "124 In3 124 0.5 2.62 2.61", "125 InZn3 125 1.1 0.68 0.61", "126 In2GaZn 126 0.8 1.95 1.54", "127 In4 127 0.8 2.17 2.17", "128 In2Zn2 128 1.3 1.50 0.53", "129 In3Ga 129 0.7 1.73 1.36", "130 GaZn2 130 1.5 1.80 1.80", "131 In3Zn 131 1.1 2.21 1.50", "132 InGaZn 75 1.5 0.96 1.38", "133 In4 133 0.5 1.15 1.12", "134 In3 134 0.5 1.06 0.86", "135 In2Ga 135 0.8 1.95 1.95", "136 In3Zn 136 1.2 1.26 1.19", "137 In4 137 0.5 1.35 1.35", "138 In2Zn2 125 1.8 0.85 none", "139 Zn4 139 1.0 1.97 1.97", "140 In2Ga 140 0.6 3.08 3.08", "141 In3 141 0.5 2.02 1.51", "142 In2Ga 142 0.9 0.63 0.38", "143 In3 74 2.2 0.66 0.69", "144 InZn3 144 0.7 1.27 1.23", "145 In4 145 0.6 2.38 2.38", "146 In3Zn 146 0.4 1.67 1.67", "147 In2Ga 147 1.1 1.61 1.61", "148 In2Ga 148 0.8 2.13 2.01", "149 In4 149 0.9 1.04 0.40", "150 In2Zn2 150 0.8 2.25 2.25", "151 In3Zn 151 1.4 1.29 1.29", "152 In4 152 0.6 2.06 2.06", "153 In2Zn 153 0.7 0.81 0.55", "154 InGa2 154 1.1 2.09 2.09", "155 In4 155 1.1 1.99 1.92", "156 In2Ga 156 1.0 1.70 1.70", "157 In2Zn2 157 1.6 0.54 0.46", "158 In3Ga 167 2.5 1.07 2.69", "159 In2Ga 159 0.5 0.60 0.48", "160 In3Ga 106 2.4 0.88 1.95", "161 In3Ga 74 2.4 0.66 2.57", "162 In3Zn 162 1.1 0.74 0.65", "163 InGa2Zn 163 0.9 2.26 2.00", "164 In4 164 0.7 2.20 2.09", "165 In3Zn 165 1.0 1.87 1.88", "166 In3 166 0.7 0.89 0.79", "167 In2Ga 167 0.8 1.18 1.05"], "after_a_plain_relaxation": {"mean_eV": 1.5, "standard_deviation_eV": 0.62, "mean_by_metals_eV": {"In2Zn": "1.19 at 6 sites", "In2GaZn": "1.22 at 3 sites", "In3": "1.32 at 9 sites", "In2Ga2": "1.38 at 4 sites", "In2Zn2": "1.41 at 8 sites", "In3Ga": "1.41 at 11 sites", "In3Zn": "1.47 at 12 sites", "In2Ga": "1.58 at 18 sites", "In4": "1.64 at 12 sites", "InGaZn": "2.19 at 3 sites"}}}, "cell's_gap_eV": {"r²SCAN": 1.3, "HSE06": 2.39, "DD-PBE0": 3.17, "HISS": 3.3, "HSE06, relaxed": 2.48}, "lowest_at_charge_+2": [{"site": "O 96 (In4)", "its_metals_in_the_perfect_film_(and_how_many_O_each_has)": "In at 2.14 Å (6 O), In at 2.17 Å (6 O), In at 2.19 Å (5 O), In at 2.21 Å (6 O)", "film's_change": {"furthest_move": "Zn by 1.25 Å", "move_over_0.5_Å": "3 Zn, 5 O and 2 In", "bonds_broken": "1 In–O and 4 Zn–O", "bonds_made": "2 In–O, 1 Ga–O and 3 Zn–O"}, "atoms_within_3.5_Å_xyz": "In 1.90 0.39 1.02; O 0.59 1.54 -1.73; O 0.38 -0.10 2.37; O -1.41 -1.11 -1.61; In -1.80 0.96 -1.39; O 1.77 -1.76 0.25; O -1.44 -2.09 0.80; In -0.10 -2.57 -0.75; O -2.60 0.45 0.53; In -1.73 -0.53 2.23; O 1.38 2.60 1.04; O -1.62 2.89 -0.67; Zn -3.11 -1.54 -0.11", "formation_energy_eV": {"r²SCAN": 1.54, "HSE06": 1.8, "DD-PBE0": 2.51, "HISS": 2.91, "HSE06, relaxed": 1.88}}, {"site": "O 96 (In4)", "its_metals_in_the_perfect_film_(and_how_many_O_each_has)": "In at 2.14 Å (6 O), In at 2.17 Å (6 O), In at 2.19 Å (5 O), In at 2.21 Å (6 O)", "film's_change": {"furthest_move": "Zn by 1.17 Å", "move_over_0.5_Å": "4 Zn, 5 O and 1 In", "bonds_broken": "1 In–O and 6 Zn–O", "bonds_made": "1 In–O, 1 Ga–O and 4 Zn–O"}, "atoms_within_3.5_Å_xyz": "In 1.90 0.46 1.03; O 0.35 -0.08 2.34; O 0.63 1.55 -1.69; In -1.91 0.90 -1.27; O -1.48 -1.20 -1.58; In 0.03 -2.45 -0.69; O 1.86 -1.73 0.28; O -1.37 -2.04 0.81; O -2.47 0.82 0.73; In -1.85 -0.50 2.20; O 1.39 2.65 1.03; O -1.64 2.96 -0.84", "formation_energy_eV": {"r²SCAN": 1.63, "HSE06": 1.92, "DD-PBE0": 2.63, "HISS": 3.07, "HSE06, relaxed": 1.98}}, {"site": "O 96 (In4)", "its_metals_in_the_perfect_film_(and_how_many_O_each_has)": "In at 2.14 Å (6 O), In at 2.17 Å (6 O), In at 2.19 Å (5 O), In at 2.21 Å (6 O)", "film's_change": {"furthest_move": "Zn by 1.03 Å", "move_over_0.5_Å": "1 Zn, 1 In and 1 O", "bonds_broken": "2 Zn–O", "bonds_made": "1 In–O and 1 Zn–O"}, "atoms_within_3.5_Å_xyz": "In 1.90 0.42 1.04; O 0.32 -0.15 2.30; O 0.58 1.52 -1.70; In -1.89 0.83 -1.34; In 0.05 -2.48 -0.63; O 1.87 -1.77 0.29; O -1.51 -1.36 -1.61; O -2.41 0.83 0.66; O -1.43 -2.08 0.84; In -1.94 -0.55 2.14; O 1.38 2.56 1.00", "formation_energy_eV": {"r²SCAN": 1.67, "HSE06": 2.0, "DD-PBE0": 2.72, "HISS": 3.27, "HSE06, relaxed": 2.07}}, {"site": "O 96 (In4)", "its_metals_in_the_perfect_film_(and_how_many_O_each_has)": "In at 2.14 Å (6 O), In at 2.17 Å (6 O), In at 2.19 Å (5 O), In at 2.21 Å (6 O)", "film's_change": {"furthest_move": "Zn by 1.03 Å", "move_over_0.5_Å": "1 Zn, 2 In and 2 O", "bonds_broken": "1 In–O and 2 Zn–O", "bonds_made": "4 In–O and 1 Zn–O"}, "atoms_within_3.5_Å_xyz": "In 1.93 0.34 1.01; O 0.31 -0.24 2.26; O 0.56 1.49 -1.72; In -1.89 0.84 -1.38; In 0.05 -2.50 -0.68; O -2.38 0.80 0.64; O 1.86 -1.81 0.25; O -1.51 -1.34 -1.65; O -1.44 -2.15 0.77; In -1.97 -0.63 2.10; O 1.37 2.43 1.02; In 0.33 3.37 -0.65", "formation_energy_eV": {"r²SCAN": 1.74, "HSE06": 2.18, "DD-PBE0": 2.91, "HISS": 3.55, "HSE06, relaxed": 2.07}, "notes": ["Converging it again in HSE06 moved an atom by 0.8 Å, to the same structure as another site, so the two count once in relaxed HSE06."]}, {"site": "O 142 (In2Ga)", "its_metals_in_the_perfect_film_(and_how_many_O_each_has)": "Ga at 1.82 Å (4 O), In at 2.11 Å (5 O), In at 2.13 Å (5 O)", "film's_change": {"furthest_move": "Ga by 1.28 Å", "move_over_0.5_Å": "2 Ga, 6 O, 1 Zn and 1 In", "bonds_broken": "3 In–O, 1 Ga–O and 2 Zn–O", "bonds_made": "1 In–O, 3 Ga–O and 1 Zn–O"}, "atoms_within_3.5_Å_xyz": "O -0.18 -0.77 -1.78; In 1.82 1.44 0.15; In -1.58 0.68 -1.70; Ga -0.43 -2.37 -0.87; O 0.22 2.55 0.77; O -2.63 0.79 0.05; O 2.67 -0.36 0.63; O -1.54 -2.31 0.67; O 2.18 1.17 -1.84; Zn -1.72 2.41 0.94; O 1.29 -2.92 -0.63; O 0.08 -0.55 3.25; Zn 1.33 -0.16 -3.03", "formation_energy_eV": {"r²SCAN": 2.01, "HSE06": 1.87, "DD-PBE0": 2.56, "HISS": 2.61, "HSE06, relaxed": 1.89}, "notes": ["The fit picked this site."]}], "lowest_at_charge_0,_from_218_starts": [{"site": "O 131 (In3Zn)", "trapped_electrons": {"of_the_highest_filled_level": "In with 4 O has 16% (and gains 0.58 e), In with 4 O has 16% (and gains 0.49 e)", "closest_of_those_metals": "In–In at 2.74 Å, against 3.54 in the perfect film"}, "film's_change": {"furthest_move": "Zn by 1.74 Å", "move_over_0.5_Å": "2 Zn and 2 O", "bonds_broken": "5 Zn–O", "bonds_made": "1 Ga–O and 4 Zn–O"}, "atoms_within_3.5_Å_xyz": "In -0.21 -1.20 1.25; In 0.07 1.51 0.93; In 1.69 -0.24 -1.44; O -0.12 0.18 -2.49; O 1.46 1.82 -0.93; O -1.19 -2.21 -0.48; Zn -1.62 -1.00 -1.97; O -1.02 2.80 -0.24; O 1.86 -1.22 2.18; O 2.06 -2.33 -0.59; O 2.08 1.88 1.67; O -1.67 -1.01 2.74; O -3.12 1.10 0.89", "formation_energy_eV": {"r²SCAN": 2.59, "HSE06": 2.38, "DD-PBE0": 2.41, "HISS": 2.81, "HSE06, relaxed": 2.37}}, {"site": "O 162 (In3Zn)", "trapped_electrons": {"of_the_highest_filled_level": "In with 3 O has 22% (and gains 0.65 e), In with 5 O has 15% (and gains 0.48 e)", "closest_of_those_metals": "In–In at 2.75 Å, against 3.27 in the perfect film"}, "film's_change": {"furthest_move": "Zn by 1.10 Å", "move_over_0.5_Å": "1 Zn and 1 O", "bonds_broken": "1 In–O", "bonds_made": "1 In–O, 2 Ga–O and 1 Zn–O"}, "atoms_within_3.5_Å_xyz": "In 1.47 -0.76 0.29; In 0.09 -0.53 -2.07; O 0.62 -0.30 2.16; O -1.39 2.23 -0.40; In -1.33 -0.95 2.17; O -1.81 -1.56 -1.51; O 0.73 1.59 -2.49; O -2.91 0.13 1.18; Zn -0.27 3.04 0.93; O 1.56 2.86 0.38; O 1.55 -2.89 0.58; O 3.23 0.22 0.84; O -1.50 -2.79 1.19; Ga -3.00 1.58 0.07", "formation_energy_eV": {"r²SCAN": 2.78, "HSE06": 2.54, "DD-PBE0": 2.57, "HISS": 2.95, "HSE06, relaxed": 2.53}}], "level_(+2/0)_from_the_conduction_edge_eV": {"r²SCAN": 0.53, "HSE06": 0.29, "DD-PBE0": -0.05, "HISS": 0.1, "HSE06, relaxed": 0.25}, "methods_agree_on_its_sign": false, "notes": ["In the search, the defect was undone at 101 minima of charge +2, and the film gained under 0.05 eV at each.", "Of the minima that the fit picked, 2 were converged and kept."], "run_times": ["rough r²SCAN relaxations of a search, in our DFT code, 66 runs (167 atoms): 94 to 675 s each on 8 vCPUs (AMD EPYC, Intel Xeon).", "relaxations with a learned potential, and not DFT, 2 runs (167 atoms): 81 to 82 s each on one shared H100.", "rough r²SCAN relaxations of a search, in our DFT code, 53 runs (167 to 168 atoms): 7 to 73 s each on one H200.", "rough r²SCAN relaxations of a search, in our DFT code (167 atoms): 39 s on one H100.", "anneals by molecular dynamics, and relaxations with a learned potential, and not DFT, 2 runs (167 atoms): 314 to 350 s each on one shared H100.", "r²SCAN single points at the search's sites, with the search for lower states, in our DFT code, 7 runs (167 atoms): 31 to 138 s each on one H200.", "r²SCAN relaxation and single point, in our DFT code, 13 runs (167 to 168 atoms): 13 to 18 s each on one H200.", "single points in HSE06, DD-PBE0, HISS, with the search for lower states, in our DFT code, 20 runs (167 to 168 atoms): 37 to 79 s each on one H200.", "HSE06 relaxation and single point, in our DFT code, 13 runs (167 to 168 atoms): 21 to 29 s each on one H200.", "single points in r²SCAN, HSE06, DD-PBE0, HISS, with the search for lower states, in our DFT code (168 atoms): 146 s on one H200.", "single points in HSE06, with the search for lower states, in our DFT code (168 atoms): 36 s on one H200.", "the whole cell's rough r²SCAN force constants, by finite differences, in our DFT code, 14 runs (167 atoms): 112 to 159 s each on one H200.", "r²SCAN saddle search and single point, in our DFT code, 7 runs (167 atoms): 13 to 22 s each on one H200.", "HSE06 saddle search and single point, in our DFT code, 7 runs (167 atoms): 30 to 41 s each on one H200.", "the molecule O₂ in each method, in our DFT code (2 atoms): 46 s on one H200.", "r²SCAN saddle search and single point, in our DFT code, 3 runs (167 atoms): 327 to 491 s each on 8 vCPUs (AMD EPYC, Intel Xeon).", "single points in HSE06, DD-PBE0, HISS, with the search for lower states, in our DFT code, 6 runs (167 atoms): 38 to 58 s each on one H100.", "HSE06 saddle search and single point, in our DFT code, 3 runs (167 atoms): 29 to 34 s each on one H100.", "the whole cell's rough r²SCAN force constants, by finite differences, in our DFT code, 5 runs (167 atoms): 127 to 166 s each on one H100.", "r²SCAN relaxation and single point, in our DFT code, 3 runs (167 atoms): 171 to 416 s each on 8 vCPUs (AMD EPYC, Intel Xeon).", "HSE06 relaxation and single point, in our DFT code, 3 runs (167 atoms): 25 to 34 s each on one H100."]}